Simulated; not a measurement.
{"series": "A metal's adatom takes a ligand from the terrace and desorbs (the metal and its face: Re on Re(0001); the element that it takes: O; its other ligands, which are O atoms: 0; the atoms of that element on the cell's terrace: 1)", "what_changes": "the atoms of that element that it already has", "about": "These values are gathered from the members' own records, and the series may have further members that aren't given here. A pair of members is compared in the methods that have both. The methods disagree on it if two put it in opposite orders, each by more than any stated margin, and it's otherwise too close to tell if one is within that margin. Signs are counted likewise. A percentage is null where the mean size is within the margin. Agreement between methods doesn't show that they're right.", "quantities": [{"quantity": "the barrier to the ligand's uptake, from the lowest earlier minimum, in eV", "methods_and_checks": ["Plane-wave PAW DFT on slabs in the DFT code, with no zero-point terms. A learned potential proposed the structures, r²SCAN+rVV10 converged them, and any other method is a single point on those. This sort of step hasn't been checked against measurements. In a related check of 14 measured bonds of H, O, Cl and I atoms to metals, r²SCAN+rVV10 overbound by a mean 12% (28% in the four with a halogen), where RPBE erred by 5%. RPBE has no dispersion term, so can put a state that dispersion binds, as it does a large adsorbed molecule, far too high. The methods' agreement is therefore also counted without it. Each member's path starts from just one arrangement. So a difference of several tenths of an eV, or as much as a barrier itself, may only reflect the side from which the ligand comes, or a missed path."], "members": [{"member": "0", "note": "Its own record lists a doubt.", "r²SCAN+rVV10": 1.43, "rev-vdW-DF2": 1.31, "RPBE": 1.21}, {"member": "1", "note": "Its own record lists a doubt. It counts from a form of the surface 0.12 eV below the prepared one. The barrier counts from before a move of 2.7 Å to the path's start, whose own saddle wasn't located. Its path ends 0.51 eV above the lowest adsorbed product found. ", "r²SCAN+rVV10": 0.81, "rev-vdW-DF2": 0.73, "RPBE": 0.79}, {"member": "2", "note": "Its own record lists a doubt. It counts from a form of the surface 0.19 eV below the prepared one. The barrier counts from before a move of 2.6 Å to the path's start, whose own saddle wasn't located. ", "r²SCAN+rVV10": 1.52, "rev-vdW-DF2": 1.31, "RPBE": 1.19}], "agreement": {"margin": 0.03, "all methods but RPBE": {"on_each_member's_sign": {"agree": 3, "disagree": 0}, "on_each_pair's_order": {"agree": 2, "disagree": 0, "too_close_to_tell": 1}}, "all methods": {"on_each_member's_sign": {"agree": 3, "disagree": 0}, "on_each_pair's_order": {"agree": 2, "disagree": 0, "too_close_to_tell": 1}}, "rev-vdW-DF2 against r²SCAN+rVV10": {"on_each_member's_sign": {"agree": 3, "disagree": 0}, "on_each_pair's_order": {"agree": 2, "disagree": 0, "too_close_to_tell": 1}, "mean_difference": -0.137, "mean_absolute_difference_as_percent_of_the_mean_size": 10.9, "mean_absolute_difference_in_changes_between_members_as_percent_of_their_mean_size": 18.3}, "RPBE against r²SCAN+rVV10": {"on_each_member's_sign": {"agree": 3, "disagree": 0}, "on_each_pair's_order": {"agree": 2, "disagree": 0, "too_close_to_tell": 1}, "mean_difference": -0.19, "mean_absolute_difference_as_percent_of_the_mean_size": 15.2, "mean_absolute_difference_in_changes_between_members_as_percent_of_their_mean_size": 43.7}}}, {"quantity": "the reaction energy of the ligand's uptake, to the lowest adsorbed product found, in eV", "methods_and_checks": ["Plane-wave PAW DFT on slabs in the DFT code, with no zero-point terms. A learned potential proposed the structures, r²SCAN+rVV10 converged them, and any other method is a single point on those. This sort of step hasn't been checked against measurements. In a related check of 14 measured bonds of H, O, Cl and I atoms to metals, r²SCAN+rVV10 overbound by a mean 12% (28% in the four with a halogen), where RPBE erred by 5%. RPBE has no dispersion term, so can put a state that dispersion binds, as it does a large adsorbed molecule, far too high. The methods' agreement is therefore also counted without it."], "members": [{"member": "0", "note": "Its own record lists a doubt.", "r²SCAN+rVV10": 0.99, "rev-vdW-DF2": 0.87}, {"member": "1", "note": "Its own record lists a doubt. It counts from a form of the surface 0.12 eV below the prepared one.", "r²SCAN+rVV10": -0.06, "rev-vdW-DF2": -0.09, "RPBE": -0.05}, {"member": "2", "note": "Its own record lists a doubt. It counts from a form of the surface 0.19 eV below the prepared one. r²SCAN+rVV10 chose that product, and in RPBE the path's end is lower.", "r²SCAN+rVV10": 0.97, "rev-vdW-DF2": 0.82}]}, {"quantity": "the desorption energy of the lowest adsorbed product found, in eV", "methods_and_checks": ["Plane-wave PAW DFT on slabs in the DFT code, with no zero-point terms. A learned potential proposed the structures, r²SCAN+rVV10 converged them, and any other method is a single point on those. This sort of step hasn't been checked against measurements. In a related check of 14 measured bonds of H, O, Cl and I atoms to metals, r²SCAN+rVV10 overbound by a mean 12% (28% in the four with a halogen), where RPBE erred by 5%. RPBE has no dispersion term, so can put a state that dispersion binds, as it does a large adsorbed molecule, far too high. The methods' agreement is therefore also counted without it."], "members": [{"member": "0", "note": "Its own record lists a doubt.", "r²SCAN+rVV10": 6.32, "rev-vdW-DF2": 6.36, "RPBE": 5.34}, {"member": "1", "note": "Its own record lists a doubt.", "r²SCAN+rVV10": 5.98, "rev-vdW-DF2": 5.81, "RPBE": 4.52}, {"member": "2", "note": "Its own record lists a doubt. r²SCAN+rVV10 chose that product, and in RPBE the path's end is lower.", "r²SCAN+rVV10": 4.9, "rev-vdW-DF2": 4.44, "RPBE": 3.14}], "agreement": {"margin": 0.03, "all methods but RPBE": {"on_each_member's_sign": {"agree": 3, "disagree": 0}, "on_each_pair's_order": {"agree": 3, "disagree": 0}}, "all methods": {"on_each_member's_sign": {"agree": 3, "disagree": 0}, "on_each_pair's_order": {"agree": 3, "disagree": 0}}, "rev-vdW-DF2 against r²SCAN+rVV10": {"on_each_member's_sign": {"agree": 3, "disagree": 0}, "on_each_pair's_order": {"agree": 3, "disagree": 0}, "mean_difference": -0.197, "mean_absolute_difference_as_percent_of_the_mean_size": 3.9, "mean_absolute_difference_in_changes_between_members_as_percent_of_their_mean_size": 35.2}, "RPBE against r²SCAN+rVV10": {"on_each_member's_sign": {"agree": 3, "disagree": 0}, "on_each_pair's_order": {"agree": 3, "disagree": 0}, "mean_difference": -1.4, "mean_absolute_difference_as_percent_of_the_mean_size": 24.4, "mean_absolute_difference_in_changes_between_members_as_percent_of_their_mean_size": 54.9}}}, {"quantity": "the reaction energy, to the product in the gas, in eV", "methods_and_checks": ["Plane-wave PAW DFT on slabs in the DFT code, with no zero-point terms. A learned potential proposed the structures, r²SCAN+rVV10 converged them, and any other method is a single point on those. This sort of step hasn't been checked against measurements. In a related check of 14 measured bonds of H, O, Cl and I atoms to metals, r²SCAN+rVV10 overbound by a mean 12% (28% in the four with a halogen), where RPBE erred by 5%. RPBE has no dispersion term, so can put a state that dispersion binds, as it does a large adsorbed molecule, far too high. The methods' agreement is therefore also counted without it."], "members": [{"member": "0", "note": "Its own record lists a doubt.", "r²SCAN+rVV10": 7.31, "rev-vdW-DF2": 7.23, "RPBE": 6.03}, {"member": "1", "note": "Its own record lists a doubt. It counts from a form of the surface 0.12 eV below the prepared one.", "r²SCAN+rVV10": 5.93, "rev-vdW-DF2": 5.72, "RPBE": 4.48}, {"member": "2", "note": "Its own record lists a doubt. It counts from a form of the surface 0.19 eV below the prepared one.", "r²SCAN+rVV10": 5.88, "rev-vdW-DF2": 5.26, "RPBE": 3.78}], "agreement": {"margin": 0.03, "all methods but RPBE": {"on_each_member's_sign": {"agree": 3, "disagree": 0}, "on_each_pair's_order": {"agree": 3, "disagree": 0}}, "all methods": {"on_each_member's_sign": {"agree": 3, "disagree": 0}, "on_each_pair's_order": {"agree": 3, "disagree": 0}}, "rev-vdW-DF2 against r²SCAN+rVV10": {"on_each_member's_sign": {"agree": 3, "disagree": 0}, "on_each_pair's_order": {"agree": 3, "disagree": 0}, "mean_difference": -0.303, "mean_absolute_difference_as_percent_of_the_mean_size": 4.8, "mean_absolute_difference_in_changes_between_members_as_percent_of_their_mean_size": 37.8}, "RPBE against r²SCAN+rVV10": {"on_each_member's_sign": {"agree": 3, "disagree": 0}, "on_each_pair's_order": {"agree": 3, "disagree": 0}, "mean_difference": -1.61, "mean_absolute_difference_as_percent_of_the_mean_size": 25.3, "mean_absolute_difference_in_changes_between_members_as_percent_of_their_mean_size": 57.3}}}]}